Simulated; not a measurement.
{"formula": "BaMg2O3", "space_group": "Immm", "property": "quasiparticle band gap", "method": {"name": "G₀W₀ from r²SCAN, without phonons or spin–orbit coupling, but for the values that name the coupling", "program": "dft", "known_error": "In our tests on 25 oxides such as SnO₂, CaO and LaAlO₃, G₀W₀ from r²SCAN missed 12 measured band gaps by 0.4 eV on average, either way, and lay 0.3 above 13 edges of absorption."}, "notes": ["For the gap with spin–orbit coupling, each band edge is moved as the coupling moves it in r²SCAN.", "Excitons absorb light below this gap: by some tens of meV in a covalent semiconductor, by up to several tenths of an eV in an oxide, and by 1 to 4 eV where molecular ions or separate groups, such as NO₂⁻ or VO₄³⁻, hold them.", "The DFT code gives the quasiparticle levels, and our own scripts extrapolate them in plane waves and k-points and interpolate them onto a denser mesh of k-points.", "Coordinates of k are in the reciprocal axes of the conventional cell."], "structure": {"cell": {"a": 3.593, "b": 4.175, "c": 10.579}, "sites": [["Ba", "2a", 0, 0, 0], ["Mg", "4i", 0, 0, 0.3089], ["O", "2c", 0.5, 0.5, 0], ["O", "4j", 0.5, 0, 0.2163]], "relaxed_in": "r²SCAN", "starting_structure": "a calculated one from the Open Quantum Materials Database"}, "values": {"band_gap_eV": 5.63, "gap_type": "indirect", "valence_top_at": "Γ", "conduction_bottom_at": "zone-boundary point k = (0, 0, 1)", "least_direct_gap_eV": 5.85, "least_direct_gap_at": "Γ", "numerical_error_eV": 0.09, "quasiparticle_weight_at_valence_top": 0.78, "quasiparticle_weight_at_conduction_bottom": 0.85, "gap_between_the_same_states_in_r²SCAN_eV": 3.75, "gap_between_the_same_states_with_bare_exchange_eV": 13.1, "band_gap_with_spin_orbit_eV": 5.63, "least_direct_gap_with_spin_orbit_eV": 5.85}, "ground_state": {"method": "r²SCAN", "program": "dft", "energy_above_hull_meV_per_atom": 46, "band_gap_eV": 3.75, "magnetic_order": "none"}, "notes_on_the_results": {"notes": ["On 64 k-points, with the screening and the empty bands cut off at 100 eV, G₀W₀'s gap is an unconverged 4.96 eV. Extrapolating the mesh, from 32 and 64 points, changes that by 0.00 eV. Extrapolating the basis, by runs with harder PAW files and cutoffs of up to 400 eV on a coarser mesh, and by a remainder that is fitted to higher cutoffs in small cells, changes it by +0.67 eV. The numerical error is about ±0.09 eV, mostly from the basis.", "Spin–orbit coupling changes r²SCAN's gap by under 0.02 eV."]}, "run_times": {"this_property": ["G₀W₀@r²SCAN quasiparticle energies with their ground state, 5 runs (6 atoms): from 7 s (32 k-points, 204 bands, 100 eV screening cutoff) to 17 s (12 k-points, 779 bands, 260 eV screening cutoff) on 4 vCPUs (AMD EPYC), summing to 59 s.", "G₀W₀@r²SCAN quasiparticle energies with their ground state (6 atoms, 12 k-points, 1,465 bands, 400 eV screening cutoff): 17 s on 16 vCPUs (AMD EPYC).", "r²SCAN single point with band energies (6 atoms, 128 k-points, bands at 19 k-points): 5 s on 4 vCPUs (AMD EPYC).", "r²SCAN+SOC single point with band energies (6 atoms, 128 k-points, with a search for the band edges over many further k-points): 7 s on 16 vCPUs (AMD EPYC).", "Together these used 11 vCPU-minutes."]}}